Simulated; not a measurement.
{"series": "Core levels of the products of the adsorption of benzaldehyde on the metals, nitrides and oxides that meet in selective deposition", "what_changes": "the surface", "about": "These values are gathered from the members' own records, and the series may have further members that aren't given here. A pair of members is compared in the methods that have both. The methods disagree on it if two put it in opposite orders, each by more than any stated margin, and it's otherwise too close to tell if one is within that margin. Signs are counted likewise. A percentage is null where the mean size is within the margin. Agreement between methods doesn't show that they're right.", "quantities": [{"quantity": "O 1s binding energy from the clean face's vacuum level, in eV", "methods_and_checks": ["Plane-wave PAW DFT in VASP 6.6.1, as the difference of total energies with and without a core hole, corrected on a surface for the hole's periodic images. Each functional takes the same structure, which r²SCAN+rVV10 in our DFT code relaxed, mostly from a learned potential's proposal. Each element's binding energies are tied to one measured line, so the functionals' agreement on their size shows little, and it's their changes between members that test them. The runs have a frozen core, and on our test molecules r²SCAN's 2p shifts of Al, Si, P and S were on average 6 to 7% larger than all-electron PySCF's, by up to 0.6 eV, and some metals' were off by as large a share or more. A small shift whose initial- and final-state parts nearly cancel can be off by a larger one. A member with unlike atoms of an element gives the sort that its note names. Unless the quantity names an element, that atom can be of another element from one member to the next, as the one that binds comes first. Outside metals each face has its own zero, its vacuum level, so a change of binding energy between faces includes that of their potentials, and spectra wouldn't show it as it stands. Members can differ in their site and coverage, and their own records have the known errors."], "members": [{"member": "Si(100)-(2×1), with one H on each dimer atom", "note": "1s of O in C7H7O, bonded to C, and to Si of the surface; its sort is unchecked against measurements", "r²SCAN": 536.29, "HSE06": 536.24, "PBEsol": 536.37}, {"member": "amorphous SiO₂ with 4.1 OH per nm²", "note": "1s of O in C7H6O, bonded to C, and to Si of the surface; its sort is unchecked against measurements", "r²SCAN": 538.41, "HSE06": 538.42, "PBEsol": 538.45}, {"member": "amorphous SiO₂ with 4.1 Si–CH₃ per nm²", "note": "1s of O in C7H6O, bonded to C, and to Si of the surface; its sort is unchecked against measurements", "r²SCAN": 536.82, "HSE06": 536.79, "PBEsol": 536.89}, {"member": "α-cristobalite SiO₂(101) with 2.4 OSiMe₃ and 2.4 OH per nm²", "note": "1s of O in C7H6O, bonded to C, and to Si of the surface; its sort is unchecked against measurements", "r²SCAN": 536.55, "HSE06": 536.51, "PBEsol": 536.61}], "agreement": {"margin": 0.1, "all methods": {"on_each_member's_sign": {"agree": 4, "disagree": 0}, "on_each_pair's_order": {"agree": 6, "disagree": 0}}, "HSE06 against r²SCAN": {"on_each_member's_sign": {"agree": 4, "disagree": 0}, "on_each_pair's_order": {"agree": 6, "disagree": 0}, "mean_difference": -0.0275, "mean_absolute_difference_as_percent_of_the_mean_size": 0.0, "mean_absolute_difference_in_changes_between_members_as_percent_of_their_mean_size": 2.9}, "PBEsol against r²SCAN": {"on_each_member's_sign": {"agree": 4, "disagree": 0}, "on_each_pair's_order": {"agree": 6, "disagree": 0}, "mean_difference": 0.0625, "mean_absolute_difference_as_percent_of_the_mean_size": 0.0, "mean_absolute_difference_in_changes_between_members_as_percent_of_their_mean_size": 2.0}}}, {"quantity": "shift from free benzaldehyde's O bonded to C, in eV", "methods_and_checks": ["Plane-wave PAW DFT in VASP 6.6.1, as the difference of total energies with and without a core hole, corrected on a surface for the hole's periodic images. Each functional takes the same structure, which r²SCAN+rVV10 in our DFT code relaxed, mostly from a learned potential's proposal. Each element's binding energies are tied to one measured line, so the functionals' agreement on their size shows little, and it's their changes between members that test them. The runs have a frozen core, and on our test molecules r²SCAN's 2p shifts of Al, Si, P and S were on average 6 to 7% larger than all-electron PySCF's, by up to 0.6 eV, and some metals' were off by as large a share or more. A small shift whose initial- and final-state parts nearly cancel can be off by a larger one. A member with unlike atoms of an element gives the sort that its note names. Unless the quantity names an element, that atom can be of another element from one member to the next, as the one that binds comes first. Outside metals each face has its own zero, its vacuum level, so a change of binding energy between faces includes that of their potentials, and spectra wouldn't show it as it stands. Members can differ in their site and coverage, and their own records have the known errors."], "members": [{"member": "Si(100)-(2×1), with one H on each dimer atom", "note": "1s of O in C7H7O, bonded to C, and to Si of the surface; counted from free benzaldehyde's O bonded to C; its sort is unchecked against measurements", "r²SCAN": -1.1, "HSE06": -1.16, "PBEsol": -1.13}, {"member": "amorphous SiO₂ with 4.1 OH per nm²", "note": "1s of O in C7H6O, bonded to C, and to Si of the surface; counted from free benzaldehyde's O bonded to C; its sort is unchecked against measurements", "r²SCAN": 1.01, "HSE06": 1.02, "PBEsol": 0.95}, {"member": "amorphous SiO₂ with 4.1 Si–CH₃ per nm²", "note": "1s of O in C7H6O, bonded to C, and to Si of the surface; counted from free benzaldehyde's O bonded to C; its sort is unchecked against measurements", "r²SCAN": -0.58, "HSE06": -0.61, "PBEsol": -0.61}, {"member": "α-cristobalite SiO₂(101) with 2.4 OSiMe₃ and 2.4 OH per nm²", "note": "1s of O in C7H6O, bonded to C, and to Si of the surface; counted from free benzaldehyde's O bonded to C; its sort is unchecked against measurements", "r²SCAN": -0.85, "HSE06": -0.89, "PBEsol": -0.89}], "agreement": {"margin": 0.1, "all methods": {"on_each_member's_sign": {"agree": 4, "disagree": 0}, "on_each_pair's_order": {"agree": 6, "disagree": 0}}, "HSE06 against r²SCAN": {"on_each_member's_sign": {"agree": 4, "disagree": 0}, "on_each_pair's_order": {"agree": 6, "disagree": 0}, "mean_difference": -0.03, "mean_absolute_difference_as_percent_of_the_mean_size": 4.0, "mean_absolute_difference_in_changes_between_members_as_percent_of_their_mean_size": 3.3}, "PBEsol against r²SCAN": {"on_each_member's_sign": {"agree": 4, "disagree": 0}, "on_each_pair's_order": {"agree": 6, "disagree": 0}, "mean_difference": -0.04, "mean_absolute_difference_as_percent_of_the_mean_size": 4.5, "mean_absolute_difference_in_changes_between_members_as_percent_of_their_mean_size": 1.5}}}, {"quantity": "C 1s binding energy from the clean face's vacuum level, in eV", "methods_and_checks": ["Plane-wave PAW DFT in VASP 6.6.1, as the difference of total energies with and without a core hole, corrected on a surface for the hole's periodic images. Each functional takes the same structure, which r²SCAN+rVV10 in our DFT code relaxed, mostly from a learned potential's proposal. Each element's binding energies are tied to one measured line, so the functionals' agreement on their size shows little, and it's their changes between members that test them. The runs have a frozen core, and on our test molecules r²SCAN's 2p shifts of Al, Si, P and S were on average 6 to 7% larger than all-electron PySCF's, by up to 0.6 eV, and some metals' were off by as large a share or more. A small shift whose initial- and final-state parts nearly cancel can be off by a larger one. A member with unlike atoms of an element gives the sort that its note names. Unless the quantity names an element, that atom can be of another element from one member to the next, as the one that binds comes first. Outside metals each face has its own zero, its vacuum level, so a change of binding energy between faces includes that of their potentials, and spectra wouldn't show it as it stands. Members can differ in their site and coverage, and their own records have the known errors."], "members": [{"member": "Si(100)-(2×1), with one H on each dimer atom", "note": "1s of C in C7H7O, bonded to 2 H, O and C; its sort is unchecked against measurements", "r²SCAN": 290.99, "HSE06": 291.03, "PBEsol": 290.93}, {"member": "amorphous SiO₂ with 4.1 OH per nm²", "note": "1s of C in C7H6O, bonded to H, O and C, and to O of the surface; its sort is unchecked against measurements", "r²SCAN": 294.06, "HSE06": 294.2, "PBEsol": 293.94}, {"member": "amorphous SiO₂ with 4.1 Si–CH₃ per nm²", "note": "1s of C in C7H6O, bonded to H, O and C, and to C of the surface; its sort is unchecked against measurements", "r²SCAN": 291.16, "HSE06": 291.23, "PBEsol": 291.14}, {"member": "α-cristobalite SiO₂(101) with 2.4 OSiMe₃ and 2.4 OH per nm²", "note": "1s of C in C7H6O, bonded to H, O and C, and to C of the surface; its sort is unchecked against measurements", "r²SCAN": 291.35, "HSE06": 291.4, "PBEsol": 291.33}], "agreement": {"margin": 0.1, "all methods": {"on_each_member's_sign": {"agree": 4, "disagree": 0}, "on_each_pair's_order": {"agree": 6, "disagree": 0}}, "HSE06 against r²SCAN": {"on_each_member's_sign": {"agree": 4, "disagree": 0}, "on_each_pair's_order": {"agree": 6, "disagree": 0}, "mean_difference": 0.075, "mean_absolute_difference_as_percent_of_the_mean_size": 0.0, "mean_absolute_difference_in_changes_between_members_as_percent_of_their_mean_size": 3.4}, "PBEsol against r²SCAN": {"on_each_member's_sign": {"agree": 4, "disagree": 0}, "on_each_pair's_order": {"agree": 6, "disagree": 0}, "mean_difference": -0.055, "mean_absolute_difference_as_percent_of_the_mean_size": 0.0, "mean_absolute_difference_in_changes_between_members_as_percent_of_their_mean_size": 3.6}}}, {"quantity": "shift from free benzaldehyde's C bonded to H, O and C, in eV", "methods_and_checks": ["Plane-wave PAW DFT in VASP 6.6.1, as the difference of total energies with and without a core hole, corrected on a surface for the hole's periodic images. Each functional takes the same structure, which r²SCAN+rVV10 in our DFT code relaxed, mostly from a learned potential's proposal. Each element's binding energies are tied to one measured line, so the functionals' agreement on their size shows little, and it's their changes between members that test them. The runs have a frozen core, and on our test molecules r²SCAN's 2p shifts of Al, Si, P and S were on average 6 to 7% larger than all-electron PySCF's, by up to 0.6 eV, and some metals' were off by as large a share or more. A small shift whose initial- and final-state parts nearly cancel can be off by a larger one. A member with unlike atoms of an element gives the sort that its note names. Unless the quantity names an element, that atom can be of another element from one member to the next, as the one that binds comes first. Outside metals each face has its own zero, its vacuum level, so a change of binding energy between faces includes that of their potentials, and spectra wouldn't show it as it stands. Members can differ in their site and coverage, and their own records have the known errors."], "members": [{"member": "Si(100)-(2×1), with one H on each dimer atom", "note": "1s of C in C7H7O, bonded to 2 H, O and C; counted from free benzaldehyde's C bonded to H, O and C; its sort is unchecked against measurements", "r²SCAN": -2.04, "HSE06": -2.22, "PBEsol": -2.05}, {"member": "amorphous SiO₂ with 4.1 OH per nm²", "note": "1s of C in C7H6O, bonded to H, O and C, and to O of the surface; counted from free benzaldehyde's C bonded to H, O and C; its sort is unchecked against measurements", "r²SCAN": 1.03, "HSE06": 0.95, "PBEsol": 0.96}, {"member": "amorphous SiO₂ with 4.1 Si–CH₃ per nm²", "note": "1s of C in C7H6O, bonded to H, O and C, and to C of the surface; counted from free benzaldehyde's C bonded to H, O and C; its sort is unchecked against measurements", "r²SCAN": -1.87, "HSE06": -2.02, "PBEsol": -1.84}, {"member": "α-cristobalite SiO₂(101) with 2.4 OSiMe₃ and 2.4 OH per nm²", "note": "1s of C in C7H6O, bonded to H, O and C, and to C of the surface; counted from free benzaldehyde's C bonded to H, O and C; its sort is unchecked against measurements", "r²SCAN": -1.69, "HSE06": -1.84, "PBEsol": -1.65}], "agreement": {"margin": 0.1, "all methods": {"on_each_member's_sign": {"agree": 4, "disagree": 0}, "on_each_pair's_order": {"agree": 6, "disagree": 0}}, "HSE06 against r²SCAN": {"on_each_member's_sign": {"agree": 4, "disagree": 0}, "on_each_pair's_order": {"agree": 6, "disagree": 0}, "mean_difference": -0.14, "mean_absolute_difference_as_percent_of_the_mean_size": 8.4, "mean_absolute_difference_in_changes_between_members_as_percent_of_their_mean_size": 3.2}, "PBEsol against r²SCAN": {"on_each_member's_sign": {"agree": 4, "disagree": 0}, "on_each_pair's_order": {"agree": 6, "disagree": 0}, "mean_difference": -0.0025, "mean_absolute_difference_as_percent_of_the_mean_size": 2.3, "mean_absolute_difference_in_changes_between_members_as_percent_of_their_mean_size": 3.9}}}, {"quantity": "shift from free benzaldehyde's C bonded to H and 2 C, in eV", "methods_and_checks": ["Plane-wave PAW DFT in VASP 6.6.1, as the difference of total energies with and without a core hole, corrected on a surface for the hole's periodic images. Each functional takes the same structure, which r²SCAN+rVV10 in our DFT code relaxed, mostly from a learned potential's proposal. Each element's binding energies are tied to one measured line, so the functionals' agreement on their size shows little, and it's their changes between members that test them. The runs have a frozen core, and on our test molecules r²SCAN's 2p shifts of Al, Si, P and S were on average 6 to 7% larger than all-electron PySCF's, by up to 0.6 eV, and some metals' were off by as large a share or more. A small shift whose initial- and final-state parts nearly cancel can be off by a larger one. A member with unlike atoms of an element gives the sort that its note names. Unless the quantity names an element, that atom can be of another element from one member to the next, as the one that binds comes first. Outside metals each face has its own zero, its vacuum level, so a change of binding energy between faces includes that of their potentials, and spectra wouldn't show it as it stands. Members can differ in their site and coverage, and their own records have the known errors."], "members": [{"member": "Si(100)-(2×1), with one H on each dimer atom", "note": "1s of C in C7H7O, bonded to H and 2 C; counted from free benzaldehyde's C bonded to H and 2 C (the mean of 5 such atoms, at 290.73 eV in r²SCAN, which lie from 290.63 to 290.79); its sort is unchecked against measurements", "r²SCAN": -1.64, "HSE06": -1.65, "PBEsol": -1.67}, {"member": "amorphous SiO₂ with 4.1 OH per nm²", "note": "1s of C in C7H6O, bonded to H and 2 C; counted from free benzaldehyde's C bonded to H and 2 C (the mean of 5 such atoms, at 290.73 eV in r²SCAN, which lie from 290.63 to 290.79); its sort is unchecked against measurements", "r²SCAN": -0.57, "HSE06": -0.55, "PBEsol": -0.63}, {"member": "amorphous SiO₂ with 4.1 Si–CH₃ per nm²", "note": "1s of C in C7H6O, bonded to H and 2 C; counted from free benzaldehyde's C bonded to H and 2 C (the mean of 5 such atoms, at 290.73 eV in r²SCAN, which lie from 290.63 to 290.79); its sort is unchecked against measurements", "r²SCAN": -1.6, "HSE06": -1.6, "PBEsol": -1.64}, {"member": "α-cristobalite SiO₂(101) with 2.4 OSiMe₃ and 2.4 OH per nm²", "note": "1s of C in C7H6O, bonded to H and 2 C; counted from free benzaldehyde's C bonded to H and 2 C (the mean of 5 such atoms, at 290.73 eV in r²SCAN, which lie from 290.63 to 290.79); its sort is unchecked against measurements", "r²SCAN": -1.62, "HSE06": -1.64, "PBEsol": -1.67}], "agreement": {"margin": 0.1, "all methods": {"on_each_member's_sign": {"agree": 4, "disagree": 0}, "on_each_pair's_order": {"agree": 3, "disagree": 0, "too_close_to_tell": 3}}, "HSE06 against r²SCAN": {"on_each_member's_sign": {"agree": 4, "disagree": 0}, "on_each_pair's_order": {"agree": 3, "disagree": 0, "too_close_to_tell": 3}, "mean_difference": -0.0025, "mean_absolute_difference_as_percent_of_the_mean_size": 0.9, "mean_absolute_difference_in_changes_between_members_as_percent_of_their_mean_size": 4.0}, "PBEsol against r²SCAN": {"on_each_member's_sign": {"agree": 4, "disagree": 0}, "on_each_pair's_order": {"agree": 3, "disagree": 0, "too_close_to_tell": 3}, "mean_difference": -0.045, "mean_absolute_difference_as_percent_of_the_mean_size": 3.3, "mean_absolute_difference_in_changes_between_members_as_percent_of_their_mean_size": 3.1}}}, {"quantity": "shift from free benzaldehyde's C bonded to 3 C, in eV", "methods_and_checks": ["Plane-wave PAW DFT in VASP 6.6.1, as the difference of total energies with and without a core hole, corrected on a surface for the hole's periodic images. Each functional takes the same structure, which r²SCAN+rVV10 in our DFT code relaxed, mostly from a learned potential's proposal. Each element's binding energies are tied to one measured line, so the functionals' agreement on their size shows little, and it's their changes between members that test them. The runs have a frozen core, and on our test molecules r²SCAN's 2p shifts of Al, Si, P and S were on average 6 to 7% larger than all-electron PySCF's, by up to 0.6 eV, and some metals' were off by as large a share or more. A small shift whose initial- and final-state parts nearly cancel can be off by a larger one. A member with unlike atoms of an element gives the sort that its note names. Unless the quantity names an element, that atom can be of another element from one member to the next, as the one that binds comes first. Outside metals each face has its own zero, its vacuum level, so a change of binding energy between faces includes that of their potentials, and spectra wouldn't show it as it stands. Members can differ in their site and coverage, and their own records have the known errors."], "members": [{"member": "Si(100)-(2×1), with one H on each dimer atom", "note": "1s of C in C7H7O, bonded to 3 C; counted from free benzaldehyde's C bonded to 3 C; its sort is unchecked against measurements", "r²SCAN": -1.44, "HSE06": -1.46, "PBEsol": -1.46}, {"member": "amorphous SiO₂ with 4.1 OH per nm²", "note": "1s of C in C7H6O, bonded to 3 C; counted from free benzaldehyde's C bonded to 3 C; its sort is unchecked against measurements", "r²SCAN": -0.52, "HSE06": -0.51, "PBEsol": -0.56}, {"member": "amorphous SiO₂ with 4.1 Si–CH₃ per nm²", "note": "1s of C in C7H6O, bonded to 3 C; counted from free benzaldehyde's C bonded to 3 C; its sort is unchecked against measurements", "r²SCAN": -1.59, "HSE06": -1.59, "PBEsol": -1.61}, {"member": "α-cristobalite SiO₂(101) with 2.4 OSiMe₃ and 2.4 OH per nm²", "note": "1s of C in C7H6O, bonded to 3 C; counted from free benzaldehyde's C bonded to 3 C; its sort is unchecked against measurements", "r²SCAN": -1.53, "HSE06": -1.54, "PBEsol": -1.56}], "agreement": {"margin": 0.1, "all methods": {"on_each_member's_sign": {"agree": 4, "disagree": 0}, "on_each_pair's_order": {"agree": 4, "disagree": 0, "too_close_to_tell": 2}}, "HSE06 against r²SCAN": {"on_each_member's_sign": {"agree": 4, "disagree": 0}, "on_each_pair's_order": {"agree": 4, "disagree": 0, "too_close_to_tell": 2}, "mean_difference": -0.005, "mean_absolute_difference_as_percent_of_the_mean_size": 0.8, "mean_absolute_difference_in_changes_between_members_as_percent_of_their_mean_size": 3.0}, "PBEsol against r²SCAN": {"on_each_member's_sign": {"agree": 4, "disagree": 0}, "on_each_pair's_order": {"agree": 4, "disagree": 0, "too_close_to_tell": 2}, "mean_difference": -0.0275, "mean_absolute_difference_as_percent_of_the_mean_size": 2.2, "mean_absolute_difference_in_changes_between_members_as_percent_of_their_mean_size": 2.1}}}, {"quantity": "shift from the substrate's own line, of a surface atom that the species has changed, in eV", "methods_and_checks": ["Plane-wave PAW DFT in VASP 6.6.1, as the difference of total energies with and without a core hole, corrected on a surface for the hole's periodic images. Each functional takes the same structure, which r²SCAN+rVV10 in our DFT code relaxed, mostly from a learned potential's proposal. Each element's binding energies are tied to one measured line, so the functionals' agreement on their size shows little, and it's their changes between members that test them. The runs have a frozen core, and on our test molecules r²SCAN's 2p shifts of Al, Si, P and S were on average 6 to 7% larger than all-electron PySCF's, by up to 0.6 eV, and some metals' were off by as large a share or more. A small shift whose initial- and final-state parts nearly cancel can be off by a larger one. A member with unlike atoms of an element gives the sort that its note names. Unless the quantity names an element, that atom can be of another element from one member to the next, as the one that binds comes first. Outside metals each face has its own zero, its vacuum level, so a change of binding energy between faces includes that of their potentials, and spectra wouldn't show it as it stands. Members can differ in their site and coverage, and their own records have the known errors."], "members": [{"member": "Si(100)-(2×1), with one H on each dimer atom", "note": "2p3/2 of surface Si bonded to 3 Si, and to O of the species; its sort is unchecked against measurements", "r²SCAN": 0.86, "HSE06": 0.87, "PBEsol": 0.77}, {"member": "amorphous SiO₂ with 4.1 OH per nm²", "note": "1s of surface O bonded to Si, and to C of the species; its sort is unchecked against measurements", "r²SCAN": -0.09, "HSE06": -0.06, "PBEsol": -0.03}, {"member": "amorphous SiO₂ with 4.1 Si–CH₃ per nm²", "note": "2p3/2 of surface Si bonded to 2 O and C, and to O of the species; its sort is unchecked against measurements", "r²SCAN": -1.09, "HSE06": -1.08, "PBEsol": -1.0}, {"member": "α-cristobalite SiO₂(101) with 2.4 OSiMe₃ and 2.4 OH per nm²", "note": "2p3/2 of surface Si bonded to O and 2 C, and to O of the species; its sort is unchecked against measurements", "r²SCAN": -1.61, "HSE06": -1.61, "PBEsol": -1.46}], "agreement": {"margin": 0.1, "all methods": {"on_each_member's_sign": {"agree": 3, "disagree": 0, "too_close_to_tell": 1}, "on_each_pair's_order": {"agree": 6, "disagree": 0}}, "HSE06 against r²SCAN": {"on_each_member's_sign": {"agree": 3, "disagree": 0, "too_close_to_tell": 1}, "on_each_pair's_order": {"agree": 6, "disagree": 0}, "mean_difference": 0.0125, "mean_absolute_difference_as_percent_of_the_mean_size": 1.4, "mean_absolute_difference_in_changes_between_members_as_percent_of_their_mean_size": 1.1}, "PBEsol against r²SCAN": {"on_each_member's_sign": {"agree": 3, "disagree": 0, "too_close_to_tell": 1}, "on_each_pair's_order": {"agree": 6, "disagree": 0}, "mean_difference": 0.0525, "mean_absolute_difference_as_percent_of_the_mean_size": 10.7, "mean_absolute_difference_in_changes_between_members_as_percent_of_their_mean_size": 8.9}}}]}